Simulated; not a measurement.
{"formula": "Ag2GeTeO6", "space_group": "R3", "property": "quasiparticle band gap", "method": {"name": "G₀W₀ from r²SCAN with the DFT code's correction for the incomplete basis, without phonons or spin–orbit coupling, but for the values that name the coupling", "program": "The DFT code, with the basis correction from", "known_error": "In our tests on 29 compounds of Ag, G₀W₀ from r²SCAN with the basis correction and the self-energy's diagonal alone missed 16 measured band gaps by 0.2 eV on average (by 7% in the median) and by 0.4 at worst, and was too wide in 4 and too narrow in 12. It lay from 0.27 eV below to 0.70 eV above the 13 measured optical gaps, which excitons can lower, and differed from them by 9% in the median. Spin–orbit coupling was included in those tests."}, "notes": ["For the gap with spin–orbit coupling, each band edge is moved as the coupling moves it in r²SCAN.", "Excitons absorb light below this gap: by some tens of meV in a covalent semiconductor, by up to several tenths of an eV in an oxide, and by 1 to 4 eV where molecular ions or separate groups, such as NO₂⁻ or VO₄³⁻, hold them.", "Coordinates of k are in the reciprocal axes of the conventional cell."], "caution": "Some of these results are doubtful; see the notes after them.", "structure": {"cell": {"a": 5.115, "c": 17.043}, "sites": [["Ag", "3a", 0, 0, 0], ["Ag", "3a", 0, 0, 0.2862], ["Ge", "3a", 0, 0, 0.4788], ["Te", "3a", 0, 0, 0.8062], ["O", "9b", 0.0096, 0.3891, 0.0786], ["O", "9b", 0.0504, 0.7169, 0.5388]], "relaxed_in": "r²SCAN", "starting_structure": "a calculated one, made by putting other elements into a structure from the Materials Project or the Crystallography Open Database and relaxing it with the learned potential PET-OMat"}, "values": {"band_gap_eV": 2.68, "gap_type": "indirect, but nearly direct", "valence_top_at": "near k = (0.25, −0.08, 0.5)", "conduction_bottom_at": "Γ", "least_direct_gap_eV": 2.7, "least_direct_gap_at": "Γ", "numerical_error_eV": 0.25, "quasiparticle_weight_at_valence_top": 0.76, "quasiparticle_weight_at_conduction_bottom": 0.82, "gap_between_the_same_states_in_r²SCAN_eV": 0.84, "gap_between_the_same_states_with_bare_exchange_eV": 10.1, "band_gap_with_spin_orbit_eV": 2.65, "least_direct_gap_with_spin_orbit_eV": 2.66}, "ground_state": {"method": "r²SCAN", "program": "dft", "energy_above_hull_meV_per_atom": 0, "band_gap_eV": 0.84, "band_gap_with_spin_orbit_eV": 0.8, "magnetic_order": "none"}, "notes_on_the_results": {"notes": ["Other k-points, in another valley or along a flat band, lie so near an edge in energy that whether the gap is direct is too close to tell. Taken at face value, the valence band is 0.02 eV lower at Γ than at a point near k = (0.25, −0.08, 0.5).", "On 128 k-points, with the screening and the empty bands cut off at 100 eV, G₀W₀'s gap is an unconverged 2.05 eV between the final edge states. Extrapolating the mesh, from 50 and 128 points, changes that by +0.01 eV. The DFT code's own correction for the incomplete basis, taken from two further runs on that finer mesh, one without it and one with it and with the program's own choice of bands and screening cutoff, changes it by +0.62 eV. An edge lies between the mesh's points, where the correction is interpolated. The numerical error is about ±0.25 eV, mostly from the basis. The basis's share of that error isn't measured for this crystal, but is taken as 40% of the correction, and at least 0.25 eV.", "G₀W₀ more than doubles r²SCAN's gap, so it depends more than usual on that start. In our tests on 14 such crystals (with an extrapolated basis), a start from HSE06 gave 0.1 to 1.3 eV more, with a median of 0.45.", "The compact d levels of Ag converge very slowly with the basis in GW, so where they form a band edge, the gap rests on the DFT code's correction for that basis, and may be off by a few tenths of an eV.", "As is usual, this G₀W₀ takes only the self-energy's diagonal, and linearises the quasiparticle equation. The weights Z are from the runs without the basis correction.", "The DFT code gives the quasiparticle levels and their correction for the basis, and our own scripts extrapolate them in k-points and interpolate them onto a denser mesh of k-points."]}, "run_times": {"this_property": ["G₀W₀@r²SCAN quasiparticle energies with their ground state (10 atoms, 50 k-points, 344 bands, 100 eV screening cutoff): 34 s on 4 vCPUs (AMD EPYC).", "G₀W₀@r²SCAN quasiparticle energies with their ground state (10 atoms, 128 k-points, 344 bands, 100 eV screening cutoff): 69 s on 16 vCPUs (Intel Xeon).", "r²SCAN single point with band energies, 2 runs (10 atoms, 196 k-points): 10 s (bands at 8 k-points) and 10 s (bands at 1 k-point) on 4 vCPUs (AMD EPYC).", "G₀W₀@r²SCAN quasiparticle energies without the basis correction, with their ground state (10 atoms, 128 k-points, 344 bands, 100 eV screening cutoff): 9.7 min on 4 vCPUs (Intel Xeon).", "G₀W₀@r²SCAN quasiparticle energies with the basis correction, with their ground state (10 atoms, 128 k-points, 237 bands, 100 eV screening cutoff): 7.5 min on 4 vCPUs (Intel Xeon).", "r²SCAN+SOC single point with band energies (10 atoms, 128 k-points, with a search for the band edges over many further k-points): 13 s on 16 vCPUs (Intel Xeon).", "Together these used 94 vCPU-minutes."]}}